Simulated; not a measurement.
{"formula": "Fe6CoGe", "space_group": "R-3m", "property": "plasma frequency and Fermi velocity", "method": {"name": "r²SCAN", "program": "The DFT code and BoltzTraP2 26.3.1", "known_error": "In our tests on 28 metals, its plasma frequencies missed the measured ones by 13% in the median and were mostly too high, most of all in the magnets Fe and FeSn, at 1.7 and 2.6 times the measured."}, "notes": ["BoltzTraP2 interpolated the bands from 213 irreducible k-points. The sums over the Fermi surface are at 300 K, without spin–orbit coupling. The plasma frequency is Drude's, unscreened. All electrons are taken to have one mean free path λ, which isn't calculated. Correlations that make electrons heavier are left out.", "These are the figures of the magnetic order that is given, and can change much with that order.", "The remaining notes are on the crystal's structure and ground state.", "r²SCAN puts the magnetic metals Cr, Fe and Co too low in energy beside many of their compounds, so one that has been made can seem unstable, most of all where that element is among its competing phases.", "r²SCAN can give a metal moments that are too large, or that the real one lacks, and can choose the wrong order."], "structure": {"cell": {"a": 4.051, "c": 19.955}, "sites": [["Fe", "6c", 0, 0, 0.1215], ["Fe", "6c", 0, 0, 0.2478], ["Fe", "6c", 0, 0, 0.3722], ["Co", "3a", 0, 0, 0], ["Ge", "3b", 0, 0, 0.5]], "relaxed_in": "r²SCAN", "starting_structure": "a calculated one from the Alexandria database"}, "values": {"plasma_frequency_eV": 5.31, "rms_fermi_velocity_1e5_m_per_s": 4.79, "resistivity_times_mean_free_path_1e-16_ohm_m2": 11.1, "lowest_plasma_frequency_eV": 5.05, "highest_plasma_frequency_eV": 5.44, "resistivity_times_mean_free_path_along_best_axis_1e-16_ohm_m2": 10.4, "resistivity_times_mean_free_path_along_worst_axis_1e-16_ohm_m2": 12.7, "spin_polarisation_of_current_percent": 82}, "ground_state": {"method": "r²SCAN", "program": "dft", "energy_above_hull_meV_per_atom": 20, "magnetic_order": "ferromagnetic"}, "notes_on_the_results": {"notes": ["The plasma frequency is 5.44 eV in the ab plane and 5.05 along c, with a root mean square of 5.31.", "The resistivity times λ is 10.4 × 10⁻¹⁶ Ω m² in the ab plane and 12.7 along c, with a harmonic mean of 11.1.", "The mean plasma frequency is 5.07 eV for the majority spin and 1.59 eV for the minority spin, which add in squares. In these sums the two spins have 0.17 and 0.39 states per eV and atom, with root-mean-square velocities of 8.31 and 1.72 × 10⁵ m/s. With one relaxation time, the current's spin polarisation is 82%, in favour of the majority spin."]}, "run_times": {"this_property": ["r²SCAN single point with band energies, 3 runs (8 atoms, 864 k-points, spin-polarised): from 16 s (bands at 98 k-points) to 18 s (bands at 213 k-points) on 16 vCPUs (AMD EPYC), summing to 51 s.", "BoltzTraP2, band interpolation and Boltzmann transport, 2 runs (8 atoms, 9 bands): 23 s (98 irreducible k-points) and 23 s (213 irreducible k-points) on 4 vCPUs (AMD EPYC).", "Together these used 17 vCPU-minutes."]}}